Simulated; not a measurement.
{"formula": "Sr6ZnRu2O12", "space_group": "C2/m", "property": "orbital make-up of the electronic states", "method": {"name": "r²SCAN, with Löwdin's projections of the states", "program": "our DFT code", "known_error": "In our tests on 61 crystals, our DFT code and VASP agreed within 0.05 eV on a centre and 1 point on a share nine times in ten, but another choice of orbitals often changes a share by 10 to 60% of itself, and typically moves a centre by 0.1 eV, or by 0.3 for an early metal's d and 0.7 for a metal's p."}, "notes": ["Our DFT code projects the states on free atoms' orbitals, made orthogonal by Löwdin's method, and our own script averages over energy, so counts and shares are approximate.", "A shell's centre is the mean energy of the middle 80% of its filled states, over all its element's atoms, and its marks are the means around their 10% and 90% points. Its count includes its share of the bonds, so a formally empty shell has one too.", "What a shell has below the lowest energy that is counted, as in the 2s bands of N, O and F, is left out, so its count can be short.", "In our tests against measurement (in arXiv:1505.05245 and arXiv:2007.11150), r²SCAN put the d states of Zn and Cd 1.6 to 3.2 eV too high.", "Energies are from the valence-band top, and states are counted down to −12 eV, or −17 for Zn 3d. A shell may have gaps between its marks, so its centre is a mean and needn't be a level. Weight in a distant band can pull a mark far out, and the centre too.", "The shares of the highest filled and the lowest empty state are means over any states that are degenerate with them. Those within 0.3 eV can differ, since a flatter band nearby can outweigh that state.", "The rest of the states lies in shells that aren't named, such as most elements' outer s, or in no orbital, as between the atoms. Most metals' empty p shells aren't projected on, so their neighbours' counts and shares take in part of that weight.", "The empty d shell of Sr is projected on for the shares, and not for the counts.", "The d shell of Sr is wide enough to take in part of the neighbours' states, so its weight in the filled states can be too high.", "The remaining notes are on the crystal's structure and ground state.", "r²SCAN can choose the wrong magnetic order, or give one to a crystal that really has none."], "caution": "The crystal's structure or ground state is in some doubt; see the notes after the results.", "structure": {"cell": {"a": 16.658, "b": 5.558, "c": 6.867, "beta": 113.82}, "sites": [["Sr", "4i", 0.1126, 0, 0.7093], ["Sr", "4i", 0.2079, 0, 0.2901], ["Sr", "4i", 0.4516, 0, 0.7136], ["Zn", "2a", 0, 0, 0], ["Ru", "4i", 0.3331, 0, 0.0012], ["O", "4e", 0.25, 0.25, 0], ["O", "4i", 0.0559, 0, 0.3294], ["O", "4i", 0.2799, 0, 0.6825], ["O", "4i", 0.385, 0, 0.3173], ["O", "8j", 0.0872, 0.2609, 0]], "relaxed_in": "r²SCAN", "starting_structure": "a calculated one from the Materials Project"}, "values": {"filled_shells": {"Zn 3d": {"electrons_per_atom": 9.9, "centre_eV": -4.5, "lower_mark_eV": -5.6, "upper_mark_eV": -2.0}, "Ru 4d": {"electrons_per_atom": 5.6, "centre_eV": -4.22, "lower_mark_eV": -6.5, "upper_mark_eV": -0.3}, "O 2p": {"electrons_per_atom": 5.1, "centre_eV": -2.37, "lower_mark_eV": -5.4, "upper_mark_eV": -0.6}}, "shares_within_0.3_eV_of_the_valence_band_top_percent": {"O 2p": 62, "Ru 4d": 27, "Sr 4d": 4, "Zn 3d": 3, "the rest": 3}, "shares_within_0.3_eV_of_the_conduction_band_bottom_percent": {"Ru 4d": 61, "O 2p": 32, "Sr 4d": 4, "the rest": 3}, "shares_of_the_highest_filled_state_percent": {"O 2p": 75, "Zn 3d": 15, "Sr 4d": 3, "Ru 4d": 2, "the rest": 5}, "shares_of_the_lowest_empty_state_percent": {"Ru 4d": 63, "O 2p": 29, "Sr 4d": 5, "the rest": 4}}, "ground_state": {"method": "r²SCAN", "program": "our DFT code", "energy_above_hull_meV_per_atom": 0, "magnetic_order": "antiferromagnetic"}, "notes_on_the_results": {"notes": ["The remaining notes are on the crystal's structure and ground state.", "Without a U, the gap in r²SCAN of a compound with moments on an open d shell can be several times too narrow.", "The ground state leaves out spin–orbit coupling, which is strong on Ru, and can change or remove the moments, and with them the order and any gap."]}, "run_times": {"this_property": ["Our DFT code, r²SCAN single point with density of states, 2 runs (21 atoms, 100 k-points, 1,089-point k-mesh for the density of states, spin-polarised): 4.3 to 4.5 min each on 16 vCPUs (AMD EPYC).", "Of these, the runs added for the analysis of the shells (methods run: r²SCAN) used 69 vCPU-minutes.", "Of these, the runs added for the analysis of the band edges (methods run: r²SCAN) used 72 vCPU-minutes.", "A calculation may also rest on runs that weren't added for it."]}}